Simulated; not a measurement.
{"formula": "CaPtInGa", "space_group": "Cmc2_1", "property": "Bader charges", "method": {"name": "r²SCAN, with Bader's analysis of the density", "program": "our DFT code", "known_error": "In our tests on over 100 crystals, our DFT code's and VASP's mean charges of an element differed by 0.01 e in the median, and by about 0.3 e at most, in perchlorates, where our DFT code's match a calculation with all the electrons."}, "notes": ["A Bader charge is not an oxidation state: in a salt it's usually smaller, and in an alloy it also counts how the atoms share the space.", "Our own script averages the atoms' charges, and gives any maximum of the density on a bond between two like atoms of a non-metal or metalloid to those atoms.", "Electrons between the atoms, as in an electride, count as an atom's unless the density has a maximum there.", "The values leave out spin–orbit coupling."], "caution": "The crystal's structure or ground state is in some doubt; see the notes after the results.", "values": {"mean_charges_e": {"Ca": 1.39, "Pt": -1.58, "In": 0.12, "Ga": 0.06}, "mean_basin_volumes_Å3": {"Ca": 13.8, "Pt": 27.0, "In": 23.4, "Ga": 19.1}}, "structure": {"cell": {"a": 4.349, "b": 10.377, "c": 7.385}, "sites": [["Ca", "4a", 0, 0.0729, 0], ["Pt", "4a", 0, 0.2118, 0.4784], ["In", "4a", 0, 0.3685, 0.1815], ["Ga", "4a", 0, 0.3429, 0.7868]], "relaxed_in": "r²SCAN", "starting_structure": "a calculated one from the Open Quantum Materials Database"}, "ground_state": {"method": "r²SCAN", "program": "our DFT code", "energy_above_hull_meV_per_atom": 22, "magnetic_order": "none"}, "notes_on_the_results": {"notes": ["The remaining notes are on the crystal's structure and ground state.", "The crystal lies 22 meV per atom above another structure of this formula, one from OQMD in space group C2/m."]}, "run_times": {"this_property": ["Our DFT code, r²SCAN single point with Bader charges (8 atoms, 540 k-points): 46 s on 4 vCPUs (Intel Xeon)."]}}